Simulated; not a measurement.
{"formula": "La2Fe2I", "space_group": "P6_3/mmc", "property": "magnetic ground state among collinear orders", "method": {"name": "r²SCAN+rVV10", "program": "dft", "known_error": "On metals of V to Ni other than oxides and halides in our tests, it told rightly whether a magnet has a net moment or is an antiferromagnet in 82 of 96, made strong magnets' net moments 14% too large on average, and gave moments to 13 of 22 that have no magnetic order. Its competing phases and elements may have used one too. Put on one zero, their energies agreed within 0.13 meV per atom in nine of ten, but about one magnetic run in fifty ended in another state."}, "notes": ["The moments are spins alone, and a site's is that within a sphere whose radius is about 0.4 of its atom's shortest bond.", "The values with spin–orbit coupling rest on a further run, with no atom moved and the spins started along c. All the others leave it out.", "r²SCAN+rVV10 can give a metal moments that are too large, or that the real one lacks, and can choose the wrong order.", "r²SCAN puts the magnetic metals Cr, Fe and Co too low in energy beside many of their compounds, so this crystal's energy above the hull may be too high."], "caution": "Some of these results are doubtful; see the notes after them.", "values": {"magnetic_order": "antiferromagnetic", "kind_of_order_is_decided_in_this_method": true, "net_moment_μB_per_formula_unit": 0.0, "site_moments_μB": {"Fe": [2.33, -2.33]}, "with_spin_orbit": {"sizes_of_spin_moments_μB": {"Fe": 2.33}}, "without_it_on_the_same_k_points": {"sizes_of_spin_moments_μB": {"Fe": 2.33}}, "list_of_orders": [{"order": "the ground state's order (spins opposed in 1/3 of the Fe–Fe pairs at 2.42 Å and all at 8.80 Å)", "energy_meV_per_magnetic_atom": -15.3}, {"order": "spins opposed in 1/3 of the Fe–Fe pairs at 2.42 Å and none at 8.80 Å", "energy_meV_per_magnetic_atom": -14.6}, {"order": "parallel spins", "energy_meV_per_magnetic_atom": 0}, {"order": "spins opposed in none of the Fe–Fe pairs at 2.42 Å and all at 8.80 Å", "energy_meV_per_magnetic_atom": 1.2}, {"order": "spins opposed in all of the Fe–Fe pairs at 2.42 Å and none at 8.80 Å", "energy_meV_per_magnetic_atom": 369}]}, "structure": {"cell": {"a": 4.14, "c": 17.938}, "sites": [["La", "4e", 0, 0, 0.107], ["Fe", "4f", "1/3", "2/3", 0.5027], ["I", "2c", "1/3", "2/3", 0.25]], "relaxed_in": "r²SCAN+rVV10", "starting_structure": "a measured one from the Crystallography Open Database"}, "ground_state": {"method": "r²SCAN+rVV10", "program": "dft", "energy_above_hull_meV_per_atom": 71}, "notes_on_the_results": {"notes": ["By their coarse meshes of k-points, the list's energies can be several meV off.", "Spins are opposed in 1/3 of the Fe–Fe pairs at 2.39 Å. The spins form (102) layers 1.1 to 2.2 Å apart, two up and two down.", "This is the lowest state found from 11 collinear starts. The list's distances and energies, per Fe, are from rougher runs with fewer k-points, on the structure relaxed from parallel spins. With the two compared states relaxed and with the full k-points, this state lies 29 meV per Fe below parallel spins. The list leaves out further states, from +189 up.", "By our own fit to the orders' energies, the couplings compete. So a non-collinear order, which this search leaves out, may be lower.", "In its magnetic order, a distortion strains the crystal by up to 0.8% and shifts atoms by up to 0.01 Å, which is averaged out in the structure that is given."]}}